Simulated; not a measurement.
{"formula": "Ni2Pt", "space_group": "I4_1/amd", "property": "magnetocrystalline anisotropy and orbital moments", "method": {"name": "r²SCAN with spin–orbit coupling, in the projected form, by second variation, summed by tetrahedra, without the spins' canting", "program": "dft", "known_error": "On 20 ferromagnetic metals in our tests, given their measured structures and orders, it had the measured easy direction for 16 and the anisotropy constant within a factor of two for 10, but another order can reverse its sign. r²SCAN has no unique form for spins that can tilt. On 60 random magnets with small cells, in the DFT code but with smearing, older PAW data and coarser k-meshes, the spin–orbit part in its multicollinear form, which we trust less, differed from the projected form's by a median of 21%, and had the other sign for 6."}, "notes": ["The anisotropy field is 2K/M, the magnetic hardness is √(K/μ₀M²), and the bound on the energy product is for a coercivity as large as that field.", "The anisotropy is for 0 K, and includes the dipolar energy. We haven't tested the orbital moments against measurements.", "An element's sites are numbered as they come in the structure.", "The remaining notes are on the crystal's structure and ground state.", "r²SCAN can give a metal moments that are too large, or that the real one lacks, and can choose the wrong order."], "caution": "Some of these results are doubtful; see the notes after them.", "values": {"anisotropy_constant_MJ_per_m3": 0.38, "anisotropy_energy_meV_per_magnetic_atom": 0.044, "easy_axis": "c", "direction_is_clear_of_the_k_point_error": true, "anisotropy_field_T": 1.4, "magnetic_hardness_parameter": 1.04, "bound_on_the_energy_product_kJ_per_m3": 89, "spin_magnetisation_T": 0.67, "orbital_moments_μB": {"spins along c": {"Ni1": 0.053, "Ni2": 0.012, "Pt": 0.113}, "spins along [110]": {"Ni1": 0.038, "Ni2": 0.043, "Pt": 0.106}}}, "structure": {"origin_choice": 2, "cell": {"a": 3.654, "c": 22.154}, "sites": [["Ni", "8e", 0, 0.25, 0.1251], ["Ni", "8e", 0, 0.25, 0.2939], ["Pt", "8e", 0, 0.25, 0.7945]], "relaxed_in": "r²SCAN", "starting_structure": "a calculated one from the Alexandria database"}, "ground_state": {"method": "r²SCAN", "program": "dft", "energy_above_hull_meV_per_atom": 5, "magnetic_order": "ferromagnetic"}, "notes_on_the_results": {"notes": ["Spin–orbit coupling is added to the collinear state by second variation. In r²SCAN the spin moments within atomic spheres are Ni1 0.97, Ni2 0.94, Pt 0.36 μB. The magnetic atoms are taken to be those of Ni1 and Ni2.", "The easy axis is c. Spins at right angles to it, along [110], cost 0.044 meV per magnetic atom more, so K = 0.381 MJ/m³, to within about 0.153 from the k-points and how they are summed.", "In meV per magnetic atom, the energy along [110] less that along c is made of +0.0201 from spin–orbit coupling in second variation with smearing, +0.0241 from removing the smearing and −0.0003 from the dipolar fields between the atoms (without a sample's shape). Half the change in each element's spin–orbit energy is Ni −0.1168, Pt +0.0891. That splits what two elements cause together equally between them, and would add up to the first part if second order were exact. Here the shares add up to −0.0277, which is far from it, so they are at best a rough guide to which element causes the anisotropy.", "Orbital moments are means over a site's atoms, projected on orthogonalised (Löwdin) atomic orbitals, in second variation, and positive where parallel to the atom's spin.", "The elements' parts nearly cancel, so second variation may be far off a self-consistent result.", "The dipolar part is summed over the spin density of the run without spin–orbit coupling. It leaves out each atom's field on itself, taking an atom to be all the points that lie nearest to it.", "In its projected form, r²SCAN sees the spin density only along the direction that is being tested, so a tilt of the spins away from that direction has no exchange field. Symmetry lets the spins cant when they lie along some of these directions. The projected form leaves out the energy of that canting, which can exceed the whole anisotropy, and reverse its sign.", "By the DFT code's own check, second variation's spin–orbit part may be off even in sign, through terms of higher order in the coupling or too coarse a k-mesh.", "The finest k-mesh has 7,776 points. The directions' energies are summed on it by tetrahedra, which have no smearing but converge more slowly with the k-mesh. The density, the spin and orbital moments and the elements' shares have a Gaussian smearing of 0.1 eV. The PAW data and the cutoff, of 627 eV, are the defaults of the DFT code."]}, "run_times": {"this_property": ["r²SCAN single point (12 atoms, 288 k-points, spin-polarised): 42 s on 4 vCPUs (Intel Xeon).", "NumPy and SciPy, dipolar sum over the spin density: 7 s on 4 vCPUs (Intel Xeon).", "r²SCAN single point with force-theorem magnetic anisotropy, continued from the converged state, 2 runs (12 atoms, 288 k-points, spin-polarised): 5.8 min (2,304-point k-mesh for the non-self-consistent bands) and 13 min (7,776-point k-mesh for the non-self-consistent bands) on 4 vCPUs (Intel Xeon).", "Together these used 77 vCPU-minutes."]}}